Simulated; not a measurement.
{"formula": "PdRuO4", "space_group": "Cmmm", "property": "Mössbauer parameters", "of": {"nucleus": "99Ru"}, "method": {"name": "r²SCAN", "program": "dft", "known_error": "In our tests its isomer shifts missed 11 measured ones by 0.06 mm/s on average, of a range of 1.9."}, "notes": ["The parameters are for atoms at rest. Velocities are for the γ ray of 89.4 keV. The coupling is eQVzz, for the excited level's tabulated quadrupole moment Q of +231 mb (Stone, IAEA, INDC(NDS)-0833, 2021).", "The hyperfine field rests on the calculated magnetic order, leaves out its orbital and dipolar parts, which can be as large, and isn't given as a value. In our tests on two oxides, with parallel spins, it was 0.9 and 2.9 times the measured one.", "The isomer shift is against Ru metal, from the density at the nucleus by a straight line that is fitted to the measured shifts of 11 sites. Four of those are complex ions, which we calculated in salts of our own choice. We haven't compared this nucleus's calculated couplings with measured ones.", "The gradients are those of the magnetic state, whose order, uneven filling of the orbitals or slight distortion can give a site a gradient or an asymmetry that the structure's symmetry forbids.", "The gradient at Ru depends on how its open d shell is filled, which spin–orbit coupling, left out here, can change. In our tests on four salts of Fe with nearly degenerate d orbitals, the splittings were mostly 1.6 to 3 times too large.", "The remaining notes are on the crystal's structure and ground state.", "Without a U, r²SCAN can turn an insulating oxide or halide with moments into a metal.", "r²SCAN can give a metal moments that are too large, or that the real one lacks, and can choose the wrong order."], "caution": "The crystal's structure or ground state is in some doubt; see the notes after the results.", "values": {"sites": {"Ru": {"isomer_shift_mm_per_s": -0.16, "quadrupole_coupling_mm_per_s": 0.64, "Vzz_1e21_V_per_m2": 8.27, "asymmetry": 0.41, "Vzz_axis": "along a (towards a neighbouring O)", "contact_hyperfine_field_T": null}}}, "structure": {"cell": {"a": 6.417, "b": 6.397, "c": 3.11}, "sites": [["Pd", "2a", 0, 0, 0], ["Ru", "2c", 0.5, 0, 0.5], ["O", "4h", 0.1975, 0, 0.5], ["O", "4i", 0, 0.3119, 0]], "relaxed_in": "r²SCAN", "starting_structure": "a calculated one from the Open Quantum Materials Database"}, "ground_state": {"method": "r²SCAN", "program": "dft", "energy_above_hull_meV_per_atom": 0, "magnetic_order": "antiferromagnetic"}, "notes_on_the_results": {"notes": ["At Ru the calculation gives a contact hyperfine field of size 31.6 T.", "By Löwdin's projections, Ru's d orbitals hold 6.15 electrons, and dxy + dx²−y² − (dxz + dyz)/2 − dz² is +0.32, with z along the axis of Vzz. These counts move charge from anions to cations, so they compare only between sites with like neighbours, and to about 0.03 electron. A positive imbalance makes Vzz more positive, but uneven p orbitals, which aren't counted, often outweigh it.", "The remaining notes are on the crystal's structure and ground state.", "The ground state leaves out spin–orbit coupling, which is strong on Ru, and can change or remove the moments, and with them the order and any gap."]}, "run_times": {"this_property": ["r²SCAN single point with electric field gradients, 2 runs (12 atoms, spin-polarised): 24 s (9×9×9 k-mesh) and 51 s (1,372 k-points) on 16 vCPUs (AMD EPYC).", "r²SCAN single point (12 atoms, 9×9×9 k-mesh, spin-polarised): 29 s on 16 vCPUs (AMD EPYC).", "Together these used 28 vCPU-minutes."]}}